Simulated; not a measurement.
{"formula": "AcTh2GeN5", "space_group": "I4/mcm", "property": "refractive index and optical absorption", "method": {"name": "r²SCAN by independent particles, moved to HSE06's gap, without excitons, local fields, phonons or spin–orbit coupling", "program": "dft", "known_error": "In our tests on 54 crystals with direct gaps over 1.2 eV, it missed the refractive index measured below the gap by 3% on average, while Abbe numbers were about a quarter too high, and absorption near the edge was often only half the measured."}, "notes": ["The onsets share the error of HSE06's gap. In our tests on 150 semiconductors to which it gave 1 to 4 eV, HSE06 missed the measured gap by 0.3 eV on average, and was up to about 1 eV too narrow in ionic ones.", "Coordinates of k are in the reciprocal axes of the conventional cell.", "The remaining notes are on the crystal's structure and ground state.", "The gap in r²SCAN is typically 20 to 30% too narrow, by our tests."], "values": {"refractive_index_at_long_wavelengths": 2.68, "electronic_permittivity": 7.16, "refractive_index_at_589_nm": 2.82, "refractive_index_at_589_nm_by_polarisation": {"across c": 2.83, "along c": 2.78}, "birefringence_at_long_wavelengths": 0.033, "birefringence_at_589_nm": 0.046, "abbe_number": 15, "onset_of_direct_absorption_at_1_per_μm_eV": 2.81, "onset_above_band_gap_eV": 0.04, "onset_of_direct_absorption_at_10_per_μm_eV": 3.73, "direct_absorption_at_589_nm_per_μm": 0, "efficiency_of_an_ideal_solar_cell_0.5_μm_thick_by_direct_absorption_percent": 5.6}, "structure": {"cell": {"a": 6.885, "c": 11.481}, "sites": [["Ac", "4a", 0, 0, 0.25], ["Th", "8h", 0.1827, 0.6827, 0], ["Ge", "4b", 0, 0.5, 0.25], ["N", "4c", 0, 0, 0], ["N", "16l", 0.1436, 0.6436, 0.3581]], "relaxed_in": "r²SCAN", "starting_structure": "a calculated one from the Alexandria database"}, "ground_state": {"method": "r²SCAN", "program": "dft", "energy_above_hull_meV_per_atom": 0, "magnetic_order": "none"}, "notes_on_the_results": {"notes": ["Every transition is moved up by 0.54 eV, which makes the least direct gap 2.78 eV, as in HSE06. That is also its band gap.", "The transition across r²SCAN's least direct gap, at the zone-boundary point k = (0, 0, 1), is forbidden or nearly so: its Kane energy 2|p|²/m is under 0.01 eV. The first transition at that point whose mean Kane energy is 1 eV or more lies 1.57 eV higher.", "Some polarisation reaches 1 per μm at 2.80 eV, and at 3.41 eV all of them do, a spread of 0.61 eV. By axis, it is first reached at 2.80 eV across c and 3.41 eV along c. In between, the strongest absorption falls back to 1.5 per μm, at 3.09 eV.", "Up to 10 eV, the mean ε₂, smoothed by 0.1 eV, has peaks of 11 at 6.1 eV and 8.2 at 7.9 eV.", "Sunlight (AM1.5G) offers 3.3 mA/cm² above the band gap of 2.78 eV, of which a film 500 nm thick on a mirror, with no reflection at its front, absorbs 2.5. With only the radiative loss of a perfect absorber with that gap, a film's efficiency would be 5.6%.", "Spin–orbit coupling, which is left out, narrows the band gap by 0.08 eV, but hardly changes the least direct one."]}, "run_times": {"this_property": ["HSE06 single point with band energies (18 atoms, 32 k-points, bands at 4 k-points): 21 s on 32 vCPUs (Intel Xeon).", "r²SCAN single point with independent-particle optics, 2 runs (18 atoms, 75 k-points): 20 s (1 k-point for the optics, 99 empty bands) and 4.2 min (129 empty bands, k·p interpolation between the k-points) on 4 vCPUs (AMD EPYC).", "Together these used 29 vCPU-minutes."]}}